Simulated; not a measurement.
{"material": "Pd5ZnP", "structure_type": "space group P4/mmm", "space_group": "P4/mmm (123)", "method": "Plane-wave PAW DFT, on a perfect, fully ordered crystal. r²SCAN, PBEsol and RPBE each relaxed it at 0 K within its space group, and searched its primitive cell for a lower electronic or magnetic state. Each keeps its own lattice. The main method is r²SCAN, whose lattice and moments any further method takes, with no such search. Spin–orbit coupling is left out unless it's named. The linearised Boltzmann equation was solved with harmonic phonons and their couplings from density-functional perturbation theory. It leaves out thermal expansion, anharmonicity, defects, and scattering by other electrons or by spins. A mean resistivity is that of the mean conductivity. A mean free path is the Fermi surface's ρλ over the resistivity, unless it's weighted by the current.", "lab_check": "This method missed its lab check. At room temperature the main method differed from the measured phonon-limited resistivities of 10 compounds by a factor of 1.6 on average (7 too low). Studies of one compound can differ by 70%. It differed from 16 less certain values, most of which include defects' resistance, by a factor of 1.9 on average (15 too low).", "conventional_cell_by_method": {"r²SCAN": {"a_A": 3.8918, "c_A": 6.8036}, "PBEsol": {"a_A": 3.8667, "c_A": 6.7508}, "RPBE": {"a_A": 3.9571, "c_A": 6.9321}}, "primitive_cell_in_r²SCAN": {"vectors_A": [[3.8918, 0.0, 0.0], [0.0, 3.8918, 0.0], [0.0, 0.0, 6.8036]], "fractional_sites": [["Pd", 0.0, 0.0, 0.0], ["Pd", 0.0, 0.5, 0.2924], ["Pd", 0.5, 0.0, 0.2924], ["Pd", 0.0, 0.5, 0.7076], ["Pd", 0.5, 0.0, 0.7076], ["Zn", 0.5, 0.5, 0.0], ["P", 0.0, 0.0, 0.5]]}, "by_method": {"r²SCAN": {"resistivity_uohm_cm": {"295 K": {"along a": 12.9, "along c": 10.6, "mean": 12.0}, "373 K": {"along a": 16.7, "along c": 13.7, "mean": 15.6}, "673 K": {"along a": 31.7, "along c": 25.9, "mean": 29.5}}, "at_295_K": {"mean_free_path_nm": {"along a": 13.5, "along c": 11.5}, "current_weighted_mean_free_path_nm": {"along a": 14.7, "along c": 12.3}}, "on_the_0_K_Fermi_surface": {"electron_phonon_coupling": 0.225, "transport_coupling": {"along a": 0.232, "along c": 0.244}, "log_mean_phonon_meV": 13.1, "squared_plasma_energy_eV2": {"along a": 19.8, "along c": 25.7}}}, "PBEsol": {"resistivity_uohm_cm": {"295 K": {"along a": 14.8, "along c": 11.6, "mean": 13.6}, "373 K": {"along a": 18.9, "along c": 14.8, "mean": 17.3}, "673 K": {"along a": 34.7, "along c": 27.1, "mean": 31.7}}, "at_295_K": {"mean_free_path_nm": {"along a": 11.0, "along c": 9.98}, "current_weighted_mean_free_path_nm": {"along a": 12.7, "along c": 11.0}}, "on_the_0_K_Fermi_surface": {"electron_phonon_coupling": 0.245, "transport_coupling": {"along a": 0.252, "along c": 0.267}, "log_mean_phonon_meV": 12.3, "squared_plasma_energy_eV2": {"along a": 18.6, "along c": 25.1}}}, "RPBE": {"resistivity_uohm_cm": {"295 K": {"along a": 14.8, "along c": 12.4, "mean": 13.9}, "373 K": {"along a": 19.1, "along c": 16.1, "mean": 18.0}, "673 K": {"along a": 36.1, "along c": 30.3, "mean": 33.9}}, "at_295_K": {"mean_free_path_nm": {"along a": 12.0, "along c": 10.3}, "current_weighted_mean_free_path_nm": {"along a": 13.2, "along c": 11.1}}, "on_the_0_K_Fermi_surface": {"electron_phonon_coupling": 0.224, "transport_coupling": {"along a": 0.23, "along c": 0.239}, "log_mean_phonon_meV": 12.3, "squared_plasma_energy_eV2": {"along a": 17.4, "along c": 21.8}}}, "r²SCAN with spin–orbit coupling": {"resistivity_uohm_cm": {"295 K": {"along a": 13.3, "along c": 10.8, "mean": 12.4}, "373 K": {"along a": 17.2, "along c": 14.0, "mean": 16.0}, "673 K": {"along a": 32.6, "along c": 26.4, "mean": 30.3}}, "at_295_K": {"mean_free_path_nm": {"along a": 13.3, "along c": 11.3}, "current_weighted_mean_free_path_nm": {"along a": 14.4, "along c": 12.0}}, "on_the_0_K_Fermi_surface": {"electron_phonon_coupling": 0.226, "transport_coupling": {"along a": 0.232, "along c": 0.245}, "log_mean_phonon_meV": 13.1, "squared_plasma_energy_eV2": {"along a": 19.2, "along c": 25.1}}}}, "mean_resistivity_at_295_K": {"range_across_methods_as_percent_of_their_mean": 14.0, "over_copper's_in_the_same_functional": {"r²SCAN": 7.25, "PBEsol": 8.36, "RPBE": 7.44, "r²SCAN with spin–orbit coupling": 7.45}}, "convergence_in_r²SCAN_at_295_K": {"meshes": {"electrons": [16, 16, 8], "phonons": [4, 4, 2], "scattering": [16, 16, 8]}, "compared_with": "only a scattering mesh of half the divisions", "largest_change_of_the_resistivity_along_an_axis_percent": -0.7}, "run_times": ["r²SCAN relaxation of the crystal, with a search for lower electronic states, in the DFT code (7 atoms): 97 s on 32 vCPUs (Intel Xeon).", "PBEsol relaxation of the crystal, with a search for lower electronic states, in the DFT code (7 atoms): 32 s on 32 vCPUs (AMD EPYC).", "RPBE relaxation of the crystal, with a search for lower electronic states, in the DFT code (7 atoms): 72 s on 32 vCPUs (Intel Xeon).", "r²SCAN phonons and phonon-limited resistivity, in the DFT code, 2 runs (7 atoms): 1,236 to 1,568 s each on 32 vCPUs (AMD EPYC 9755, Intel Xeon).", "PBEsol phonons and phonon-limited resistivity, in the DFT code, 2 runs (7 atoms): 783 to 826 s each on 32 vCPUs (AMD EPYC 9755).", "RPBE phonons and phonon-limited resistivity, in the DFT code, 2 runs (7 atoms): 805 to 1,022 s each on 32 vCPUs (Intel Xeon).", "r²SCAN with spin–orbit coupling phonons and phonon-limited resistivity, in the DFT code, 2 runs (7 atoms): 8,937 to 12,455 s each on 32 vCPUs (AMD EPYC, Intel Xeon)."]}